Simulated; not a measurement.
{"formula": "SrTi2Ir2", "space_group": "I4/mmm", "property": "optical response and colour of a metal", "method": {"name": "r²SCAN", "program": "dft", "known_error": "In our tests on 21 metals, its reflectance near 633 nm missed the measured one by 4 percentage points in the median, but by 19 to 28 in copper, TiN and AuAl₂, and in an earlier test by 38 in VN."}, "notes": ["The spectrum is that of independent particles, without local fields or spin–orbit coupling. The free electrons' damping isn't calculated, but taken as 0.1 eV. The transitions between bands are smeared by 0.1 eV, and their lifetimes, which would smooth peaks and dips, are left out.", "A reflectance is a flat surface's at normal incidence, and the colour is that of its mirror reflection in daylight. They and ε are means over polarisations. The film is free-standing and has that mean ε, and the sunlight is AM1.5G. The sphere is far smaller than the wavelength, and a value for a range is a mean over photon energy. The dip is the lowest clear local minimum from 390 to 750 nm, and its place is only rough.", "The lowest plasmon is taken as the first energy at which ε₁ rises through zero with an ε₂ under 2, or under 5 if that zero is sharp. The strongest peak of energy loss can lie far higher. Over 8 eV ε₁ often grazes zero, so the plasmon can be many eV wide, and another zero could have counted. Its energy hasn't been tested against measurement."], "structure": {"cell": {"a": 4.284, "c": 10.995}, "sites": [["Sr", "2a", 0, 0, 0], ["Ti", "4d", 0, 0.5, 0.25], ["Ir", "4e", 0, 0, 0.377]], "relaxed_in": "r²SCAN", "starting_structure": "a calculated one from the Alexandria database"}, "values": {"unscreened_plasma_energy_of_free_electrons_eV": 2.89, "polarisation_of_plasmon_and_onset": "none, as they are those of the mean ε", "lowest_plasmon_eV": 11.44, "interband_onset_eV": null, "reflectance_percent": {"450 nm": 44, "550 nm": 44, "633 nm": 46, "650 nm": 46}, "permittivity_at_633_nm": {"ε1": 5.9, "ε2": 16}, "dip_in_reflectance": {"wavelength_nm": 400, "reflectance_percent": 38}, "interband_ε2": {"0.5 eV": 50, "0.75 eV": 25, "1 eV": 18, "1.25 eV": 17, "1.5 eV": 17, "2 eV": 16, "3 eV": 11, "5 eV": 14}, "colour_CIELAB": {"L*": 73, "a*": 1, "b*": 1, "C*": 2}, "sunlight_absorbed_by_an_opaque_piece_percent": 51, "daylight_through_a_10_nm_film_percent": 28, "width_of_hyperbolic_range_eV": 0.0, "absorption_of_a_small_sphere_in_water_um2_per_um3": {"400 to 700 nm": 13, "700 to 1350 nm": 6.4}, "mean_interband_ε2_from_800_to_2500_nm": 22}, "ground_state": {"method": "r²SCAN", "program": "dft", "energy_above_hull_meV_per_atom": 39, "magnetic_order": "none"}, "notes_on_the_results": {"notes": ["The free electrons' plasma energy is 2.89 eV (2.9 across c and 3.0 along c). The mean ε₁ first rises through zero at 0.97 eV, but with an ε₂ of 19 that is too damped to count as a plasmon. The lowest zero that is sharp, or has little loss, is the plasmon at 11.44 eV.", "Up to 8 eV, the mean ε₂ of the transitions between bands has a local peak of 17 at 3.8 eV. It is already over 1 at 0.3 eV, the lowest energy that is looked at, so no onset is given. A clear window, in which it stays under 1 just above the plasmon, is looked for only where the plasmon lies under 5 eV.", "At 633 nm, depending on the polarisation, it reflects 43% across c and 51% along c, a contrast of 8 points.", "Between 0.5 and 5 eV, a small sphere of it in water absorbs with its most prominent peak at 2.96 eV, where its cross-section for each volume is 19 μm² per μm³ and ε is 1.0 + 11i for the polarisation that absorbs most. By 5 eV that cross-section has risen further, to 38. The sphere's plasmon needs ε₁ near −3.5 and a small ε₂.", "From 3.90 eV to 4.24 eV, ε₁ is negative for one polarisation and positive for another, and that is the widest of several such stretches. But to count as hyperbolic it has to be larger in size than ε₂ in both, and no such range is 0.05 eV wide. Within that stretch it comes nearest at 4.04 eV, where ε is 1.4 + 16i across c and −1.1 + 13i along c."]}, "run_times": {"this_property": ["r²SCAN single point with independent-particle optics (5 atoms, 576 k-points, 90 bands, k·p interpolation between the k-points): 49 s on 4 vCPUs (AMD EPYC)."]}}